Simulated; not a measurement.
{"formula": "MnGa2Se2S2", "space_group": "P1", "property": "surface energy and band edges", "of": {"face": "(1 1 -1)", "terminations": ["MnGaSeS, with S at 1.94 Å beneath it as cut", "GaSe, with S at 0.12 Å beneath it as cut"]}, "method": {"name": "r²SCAN on a slab", "program": "dft"}, "notes": ["The cut breaks 2.4 Ga–S (2.29 Å), 2.4 Ga–Se (2.41 Å) and 2.4 Mn–S (2.42 Å) bonds per nm², for the two new faces together.", "The slab's two sides differ, so its energy and stress are their means, and any pair of numbers is in the order of the terminations.", "The slab is bare and stoichiometric. A learned potential (PET-OMat) chose its cut.", "The remaining notes are on the crystal's structure and ground state.", "r²SCAN can choose the wrong magnetic order, or give one to a crystal that really has none."], "caution": "Some of these results are doubtful; see the notes after them.", "structure": {"cell": {"a": 5.564, "b": 5.599, "c": 6.543, "alpha": 114.47, "beta": 114.74, "gamma": 90.1}, "sites": [["Mn", "1a", 0, 0, 0], ["Ga", "1a", 0.259, 0.7622, 0.4985], ["Ga", "1a", 0.4981, 0.5199, 0.9971], ["Se", "1a", 0.1149, 0.1455, 0.726], ["Se", "1a", 0.8683, 0.4003, 0.2699], ["S", "1a", 0.387, 0.8766, 0.2546], ["S", "1a", 0.6096, 0.6309, 0.7425]], "relaxed_in": "r²SCAN", "starting_structure": "a calculated one from the Open Quantum Materials Database", "slab": {"atoms": 70, "thickness_A": 19.7, "surface_cell": {"a": 6.58, "b": 13.0, "gamma": 77.4}}}, "values": {"mean_surface_energy_J_per_m2": null, "ionisation_energy_eV": null, "electron_affinity_eV": null}, "ground_state": {"method": "r²SCAN", "program": "dft", "energy_above_hull_meV_per_atom": 5, "magnetic_order": "antiferromagnetic"}, "notes_on_the_results": {"notes": ["As cut, the slab has an electric field inside, from a polar cut or from charge that passes between its sides, and it wasn't relaxed. Another termination of this face needn't have one. Such a field tilts a slab's levels, and makes its energy depend on its thickness. So its figures are unreliable, and none is given as a value.", "The remaining notes are on the crystal's structure and ground state.", "Without a U, the gap in r²SCAN of a compound with moments on an open d shell can be several times too narrow."], "on_the_method": {"known_error": "None applies, since it gives no value."}}, "run_times": {"this_property": ["The learned potential PET-OMat, first guess at the structure, which DFT may not use (14 atoms): 7 s on 4 vCPUs (Intel Xeon).", "The learned potential PET-OMat, screening and relaxations of candidate slabs, 6 runs (at most 96 atoms): from 46 s (1 face) to 5.8 min (14 faces) on 16 vCPUs (AMD EPYC), summing to 15 min.", "r²SCAN single point, 32 runs (spin-polarised): from 12 s (14 atoms, 40 k-points) to 15 min (70 atoms, 54 k-points, cell with vacuum) on 16 vCPUs (Intel Xeon), summing to 2.4 h.", "r²SCAN single point with band energies (14 atoms, 24 k-points, bands at 1 k-point, spin-polarised): 30 s on 4 vCPUs (Intel Xeon).", "HSE06 single point with band energies (14 atoms, 24 k-points, bands at 5 k-points, spin-polarised): 74 s on 16 vCPUs (Intel Xeon).", "Together these used 43 vCPU-hours.", "These runs were for 10 cuts of its faces together."]}}